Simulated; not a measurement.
{"step": "AlH(CH3)2Br* + TaBr4* → Ta(CH3)Br4* + AlH(CH3)Br*", "face": "Al₃Ta(110)", "about": "Part of a network of reactions for the thermal atomic layer deposition of Al3Ta on itself. The slab was cut from the crystal at rev-vdW-DF2's lattice (a = 3.846, c = 8.550 Å), and is 8.1 Å thick, with its lowest 57% of atoms held and Al outermost. In rev-vdW-DF2 it had the lowest surface energy of 23 endings of 9 low-index faces that aren't polar, each in its smallest cell, at chemical potentials midway between those of the film's equilibria with its two neighbouring solids. In rev-vdW-DF2's tests of this slab with Cl, CO and an adatom, a finer k-mesh than the energies' moved an energy of adsorption by up to 0.01 eV (0.7%), a wider cell (where the site was the same) by 0.01 eV (0.6%), and more held layers by 0.04 eV (2.3%), where the percentages are of those energies' mean size.", "method": "Plane-wave PAW DFT in our DFT code. rev-vdW-DF2 made the structures and vibrations, from starts that learned potentials proposed, and r²SCAN+rVV10, optB88-vdW and RPBE are single points on those structures. optB88-vdW is close kin to rev-vdW-DF2, so their agreement shows little, and RPBE has no dispersion, so it binds large fragments too weakly. A star marks what is adsorbed. Each fragment is alone in its cell on a clean face, where a film that grows is crowded and rough. Energies are electronic, with no zero-point energy unless they say so. The slab is Al66Ta18, with its lowest 48 atoms held, in a cell of 1.40 nm² by 27.5 Å, with a dipole correction. Its k-mesh is 2×2 shifted for structures and 3×3 for energies, which are extrapolated from a Gaussian smearing of 0.2 eV. Each energy had a search for lower electronic states. rev-vdW-DF2's also tested for a magnet, and the other methods have spin only where it found one. Wavenumbers are with the slab held still, so by the reduced mass the stretch of a bond to one of its atoms is too low, by up to about half where that atom is much the lighter. Reactants and products are each at their lowest found, and apart, from runs that aren't among those timed here. Atoms count as bonded within 1.22 times the sum of their covalent radii plus 0.1 Å, and hollows of different stacking aren't told apart.", "search": "The learned potential PET-MAD began 36 scans and 80 guesses with the bonds half made, and refined the lowest. Another learned potential climbed from 32 copies of the lowest tops. DFT tried 3 of the lowest paths, and a lower one may exist. Moves between sites and conformers are taken to be faster than the step. One calculator jumped between all these structures, which is the likely cause of any warning on its trajectory's energy.", "known_errors": ["Against 15 barriers of small molecules on Ru, Rh, Ir and NiAl, derived from measurements (three are those of functionals that match molecular beams, one of them RPBE), the mean absolute error was 0.41 eV (46% of the mean size) in rev-vdW-DF2, 0.50 (55%) in r²SCAN+rVV10, 0.35 (39%) in optB88-vdW and 0.16 (18%) in RPBE. On average rev-vdW-DF2 put the 7 from the gas 0.56 eV (77%) too low, the 5 splittings on the surface 0.29 eV (31%) too low and the 3 recombinations 0.28 eV (22%) too high. In rev-vdW-DF2, 29 differences between them of over 0.2 eV (0.87 on average) were 58% off, and 86% had the right sign. So rev-vdW-DF2 missed our pass mark (0.2 eV and 25%, with differences under 50% off and 85% right in sign). RPBE met it. Trends between faces are barely tested. No measured case had a halogen, a precursor or a large ligand, or was on Mo or a silicide.", "In all 26 whole reactions that were checked against tabulated enthalpies (of metal halides, carbonyls and RuO₄), all four methods put the way from the gaseous precursor to the film too far uphill, by a mean 1.6 to 1.9 eV a molecule (47% to 57% of the mean size). Their spread doesn't show this error, and how it's shared among the steps is unknown.", "A random 162 steps were searched again on PET-MAD alone, about three times as hard and from another seed. In rev-vdW-DF2 its top was over 0.1 eV lower (about 14% of a typical barrier) in 24, and that much higher in 11. Only 10 of the lower ones were converged saddles that lead to the products, and those were at most 0.5 eV lower.", "As a test of the program alone, VASP made r²SCAN+rVV10 single points on the same structures for 1099 steps of smaller fragments without spin. Its barriers differed from our DFT code's by a mean 0.004 eV (0.6% of their mean size), and by at most 0.03."], "outcome": "On the lowest proposed path DFT couldn't converge this step's saddle, so the barrier is only an estimate, which may be too high or too low. The top is no stationary point: DFT relaxed it with its reacting coordinates held where PET-MAD's path was highest, and with springs on any other bond within the adsorbate that was about to part. ", "reaction_energy_eV": {"rev-vdW-DF2": 0.57, "r²SCAN+rVV10": 0.3, "optB88-vdW": 0.68, "RPBE": 0.74, "range": "0.44 eV, 77% of their mean size (0.38 eV without RPBE)", "signs": "agree"}, "in_rev-vdW-DF2": {"apart": {"AlH(CH3)2Br*": "Br to 1 Al; H to 1 Al", "TaBr4*": "Ta to 4 Al and 1 Ta; Br to 1 Al (×4)", "AlH(CH3)Br*": "Al to 3 Al and 1 Ta; Br to 1 Al; H to 1 Al", "Ta(CH3)Br4*": "Ta to 4 Al and 1 Ta; Br to 1 Al (×4)"}, "at_the_top": {"bonds_to_the_slab_Å": {"Al1–Al(s)": [2.53, 2.89], "Al1–Ta(s)": [3.0], "Br2–Al(s)": [2.62], "C3–Al(s)": [2.03], "H11–Ta(s)": [1.88], "Ta12–Al(s)": [2.69, 2.96, 3.35], "Ta12–Ta(s)": [3.02], "Br13–Al(s)": [2.44], "Br15–Al(s)": [2.65, 2.65], "Br16–Al(s)": [2.4]}, "own_bonds_Å": {"Al1–Br2": 2.46, "C3–H6": 1.24, "Al1–C7": 1.95, "Al1–H11": 1.8, "C3–Ta12": 2.5, "H6–Ta12": 1.86, "Ta12–Br13": 2.85, "Ta12–Br14": 2.59, "Ta12–Br15": 2.81, "Ta12–Br16": 2.8}, "bader_charge_e": "not given, as its basins were doubtful", "work_function_eV": {"clean": 4.01, "with_it": 4.89}, "d_band_centre_of_the_bonded_atoms_when_clean_eV": 0.47, "largest_move_of_a_slab_atom_Å": 0.32, "wavenumbers_cm-1": "176i 22 32 39 52 58 65 84 85 87 90 97 102 109 113 119 127 128 140 163 168 177 189 219 231 268 355 447 467 506 625 641 667 809 977 1040 1178 1304 1355 1388 1392 1497 1750 2898 2937 3009 3030 3031", "structure_Å": "Al1 0.00 0.00 1.73; Br2 -2.09 -0.92 2.63; C3 -0.92 3.67 1.91; H4 -1.09 2.91 2.70; H5 -1.33 4.59 2.33; H6 0.25 3.28 1.79; C7 1.01 0.63 3.27; H8 0.96 -0.16 4.04; H9 0.61 1.56 3.71; H10 2.07 0.81 3.03; H11 -0.66 1.28 0.65; Ta12 1.28 4.83 1.67; Br13 3.18 6.78 2.50; Br14 1.08 4.67 4.25; Br15 -0.46 6.97 2.24; Br16 3.46 3.26 2.47; Ta(s) -0.44 0.76 -1.14; Al(s) 1.00 -1.60 0.03; Al(s) -1.86 -1.49 0.09; Al(s) -1.89 3.12 0.21; Ta(s) 2.20 5.03 -1.20; Al(s) -0.52 5.06 -1.15; Al(s) 0.89 7.23 -0.02; Al(s) 1.04 2.79 -0.07; Al(s) 3.66 7.17 0.14; Al(s) -1.88 7.16 0.01; Al(s) 3.71 2.91 0.11"}}, "run_times": ["a search for a fragment's poses with the learned potential PET-MAD (95 atoms): 519 s on 16 vCPUs (AMD EPYC).", "a search for a step's saddles with the learned potential PET-MAD (100 atoms): 3,387 s on 16 vCPUs (AMD EPYC).", "rev-vdW-DF2 search for a saddle and its ends in our DFT code, with the learned potential PET-MAD choosing the steps (100 atoms): 2,098 s on 16 vCPUs (AMD EPYC).", "rev-vdW-DF2 relaxation of a slab in our DFT code (84 atoms): 35 s on 16 vCPUs (AMD EPYC).", "rev-vdW-DF2 single point on a slab in our DFT code, with a search for lower electronic states, 3 runs (84 to 100 atoms): 17 to 593 s each on 16 vCPUs (AMD EPYC, Intel Xeon).", "r²SCAN+rVV10 single point on a slab in our DFT code, with a search for lower electronic states, 2 runs (84 to 100 atoms): 101 to 371 s each on 16 vCPUs (AMD EPYC, Intel Xeon).", "optB88-vdW single point on a slab in our DFT code, with a search for lower electronic states, 2 runs (84 to 100 atoms): 38 to 94 s each on 16 vCPUs (AMD EPYC).", "RPBE single point on a slab in our DFT code, with a search for lower electronic states, 2 runs (84 to 100 atoms): 43 to 116 s each on 16 vCPUs (AMD EPYC, Intel Xeon).", "searches for saddles and their ends with a learned potential, and not DFT (100 atoms): 13 s on one shared H100.", "rev-vdW-DF2 force constants of an adsorbate by finite differences in our DFT code, 3 runs (100 atoms): 607 to 745 s each on 16 vCPUs (AMD EPYC, Intel Xeon)."]}